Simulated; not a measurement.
{"formula": "Hf7ZrO16", "space_group": "I-4m2", "property": "core-level shift in X-ray photoemission", "of": {"line": "O 1s", "reference": "IrO₂, in space group 136"}, "method": {"name": "r²SCAN without spin–orbit coupling, with a core electron taken out of one atom in a supercell of 96 atoms, and the valence electrons relaxed (ΔSCF). Our own script subtracts the reference crystal's result", "program": "VASP 6.6.1, with our DFT code and pydefect 0.10.1 for a charged supercell's images", "known_error": "In our tests on 16 lines of oxides with a gap, 11 shifts were 0.4 to 1.5 eV above the measured ones, by 1.1 on average, and the others, which were Ti's and those of the narrow-gap Bi₂O₂Se, were up to 0.8 below them."}, "notes": ["The hole leaves the supercell charged. The screening part includes a correction of +0.42 eV for its periodic images, with the electrons' permittivity of 4.4 to 4.9 that our DFT code gives in r²SCAN.", "Counted from the valence band's top, as the known error's measurements of such crystals are too, a shift tells as much of that top as of the atom's charge. Counted from the Fermi level, as most spectra are, the line would lie higher by up to that top's real distance from the conduction band. The top is r²SCAN's, whose error differs between kinds of state, so a small shift between two crystals with unlike tops may be the functional's.", "The sites of O are numbered as the structure lists them, and a value without a site is the mean over its atoms.", "A positive shift is a higher binding energy than the reference's. The initial-state part is from the level's depth in the ground state, and the screening part is positive where the hole is screened less well than in the reference. Satellites, vibrations and surfaces are left out.", "The level's depth is from the crystal's own cell, and the screening part from two runs of the supercell with the same settings, with the hole and without. There the hole's atom is a species of its own, and the others may have softer PAW files.", "The reference was calculated at its measured structure.", "The remaining notes are on the crystal's structure and ground state.", "The gap in r²SCAN is typically 20 to 30% too narrow, by our tests."], "structure": {"cell": {"a": 7.16, "c": 10.412}, "sites": [["Hf", "2a", 0, 0, 0], ["Hf", "4f", 0, 0.5, 0.0005], ["Hf", "8h", 0.2501, 0.7501, 0.25], ["Zr", "2b", 0, 0, 0.5], ["O", "8i", 0.2484, 0, 0.152], ["O", "8i", 0.2504, 0, 0.9021], ["O", "8i", 0.2503, 0, 0.6521], ["O", "8i", 0.2515, 0, 0.4013]], "relaxed_in": "r²SCAN", "starting_structure": "an ordered model of a disordered alloy, made by putting other elements into a structure from the Materials Project or the Crystallography Open Database and relaxing it with the learned potential PET-OMat"}, "values": {"binding_energy_from_the_valence_band_top_eV": 527.77, "binding_energy_shift_eV": -2.23, "initial_state_part_eV": -3.85, "screening_part_eV": 1.62, "binding_energy_from_the_valence_band_top_by_site_eV": {"O1": 527.75, "O2": 527.76, "O3": 527.78, "O4": 527.77}, "binding_energy_shift_by_site_eV": {"O1": -2.25, "O2": -2.24, "O3": -2.22, "O4": -2.23}, "initial_state_part_by_site_eV": {"O1": -3.87, "O2": -3.87, "O3": -3.84, "O4": -3.82}, "screening_part_by_site_eV": {"O1": 1.63, "O2": 1.64, "O3": 1.62, "O4": 1.59}, "counted_from": "the valence band's top", "reference_counted_from": "the Fermi level"}, "ground_state": {"method": "r²SCAN", "program": "our DFT code", "energy_above_hull_meV_per_atom": 45, "magnetic_order": "none"}, "run_times": {"this_property": ["Our DFT code, r²SCAN DFPT permittivity and Born charges with their ground state (24 atoms, 75 k-points, further k-points of its own for the field's response): 19 s on 16 vCPUs (AMD EPYC).", "pydefect, image-charge correction: 1 s on 4 vCPUs (Intel Xeon).", "Its runs, timed or not, include those on its reference."]}}